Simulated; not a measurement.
{"material": "amorphous SiO₂/largely crystalline HfO₂ with an oxide layer of 75% Li and 25% Y", "family": "dipole layers between amorphous silica and largely crystalline hafnia", "design": {"dopant": "Y", "codopant": "Li", "share": 75}, "added_cations_1e14_per_cm2": {"Li": 5.44, "Y": 1.81}, "method": "Learned potentials made this structure. NEP89 quenched the two films, and PET-MAD relaxed them, and then, with every mass set to 25 u, melted the middle of the stack at 5000 K, held it at 3200 K for 4.5 ps, cooled it to 1400 K in 9 ps and then to 100 K, and relaxed it. r²SCAN at 500 eV (PAW, Γ point, dipole correction) then relaxed it for up to 12 steps, towards 0.12 eV/Å. Atoms tagged 0 stayed where the potentials put them, and those tagged 2 moved as one body. The undoped stacks' and crystalline oxides' values were calculated beforehand in the DFT code, with the same PAW files. A threshold shift is the vacuum step of a blank, which is the same stack with a layer of HfO₂, less this stack's.", "check_against_measurements": "This method missed its check: for six elements, differences between mean shifts were 0.32 V off, where 0.25 was allowed and predicting no change gives 0.44. That supports a large change's direction, and not its size. The other quantities are unchecked. No measured shift was compared for Li. Measured with Y alone, in other stacks: −0.14 V for 0.1 nm of its oxide, and −0.22 V for 0.7 nm (Zheng et al., IEEE Transactions on Electron Devices, 2022).", "limits": "There is no silicon channel, gate metal or fixed charge, and the layer was put at the interface by hand. The potentials have no explicit long-range electrostatics. PET-MAD's energies favour large dipoles more than r²SCAN's do, so it probably exaggerates differences between layers. The slab's free faces can set its gap. The melt's height is fixed by an assumed volume for each oxide, which the added thickness mostly repeats.", "note": "This is one small glass. Its step scatters from glass to glass by 0.6 to 1.2 V, depending on the layer, so only the mean of many is a prediction. A state's shares are as the DFT code divides it among the atoms, and another division would give other shares.", "zero_of_the_shifts": "The blank only adds HfO₂ to HfO₂, which should shift nothing, yet its vacuum step lies 0.26 ± 0.05 V from that of the stack with no layer, for an unknown cause. So the zero of these shifts is unsure by about that much, and those from the blank were mostly more negative than the measured ones.", "threshold_shift_of_all_cells_V": {"mean": -0.751, "standard_error": 0.082, "cells": 127, "mean_from_the_stack_with_no_layer": -0.49}, "r2SCAN": {"vacuum_step_hafnia_less_silica_eV": -0.121, "slab_gap_eV": 4.229, "highest_filled_state_shares": {"O": 0.95, "Si": 0.0, "Hf": 0.05, "Y": 0.0, "Li": 0.0}, "lowest_empty_state_shares": {"O": 0.58, "Si": 0.09, "Hf": 0.27, "Y": 0.03, "Li": 0.03}, "threshold_shift_V": -1.274, "largest_force_left_eV_per_angstrom": 0.744, "dopants": {"Li": {"effective_coordination_number": 3.24, "oxygen_bond_angstrom": 1.971, "share_of_its_oxygens_on_Si": 0.71, "share_of_its_oxygens_on_Hf": 0.43}, "Y": {"effective_coordination_number": 4.92, "oxygen_bond_angstrom": 2.256, "share_of_its_oxygens_on_Si": 0.4, "share_of_its_oxygens_on_Hf": 0.6}}, "Si_O_Si_bridges": 43, "oxygens_on_one_Si": 10, "O_O_bonds": 0}, "structure_from_the_learned_potentials": {"cell_angstrom": [10.5, 10.5, 28.0], "elements": "O O Si O Si O O O O O Si Si O O O O O O O Si O O Si O O O O O Si O O O O Si O Si O Si O O Si O O O Si O O O Si O Si Si Si Si Si O O O O O O O O O Si Si Si Si O Si O Si O O O Hf O O O O O O O Hf Hf O O O O O Hf Hf O O O O O O Hf Hf O O Hf O Hf O O Hf Hf O Hf Hf O O Hf O Hf O O Hf O O O O O O Hf O Hf O O Hf O O O Hf O Hf Hf O O Hf Hf O Y Li O O Li Li Li Li O O Y O O Li", "tags": "11101100100001111100010011001010101110101001101101000000001100000111111121221212111222211121221111211111122112211222122221212222112211121122211211111111111111", "positions_angstrom": [[2.011, 3.53, 12.406], [10.203, 4.704, 9.687], [2.307, 0.45, 9.622], [2.556, 7.418, 8.888], [2.481, 2.0, 11.959], [2.514, 0.042, 16.729], [2.048, 0.667, 8.061], [3.734, 3.728, 6.128], [1.551, 9.563, 10.067], [0.396, 8.59, 7.844], [4.088, 7.032, 8.538], [5.14, 9.681, 7.009], [4.251, 5.845, 7.45], [4.084, 2.263, 11.672], [5.207, 10.462, 12.211], [7.866, 4.038, 12.864], [0.144, 7.343, 10.062], [0.732, 5.652, 11.912], [7.866, 5.01, 7.739], [4.957, 4.532, 6.812], [5.914, 10.472, 8.21], [8.215, 10.489, 9.541], [1.022, 4.642, 8.701], [4.654, 8.32, 7.748], [8.729, 1.718, 11.363], [6.249, 8.912, 10.302], [7.579, 8.41, 8.039], [7.849, 2.363, 8.478], [2.281, 9.293, 15.74], [9.134, 9.117, 5.967], [2.266, 0.826, 12.985], [1.551, 3.405, 7.79], [7.205, 4.227, 10.146], [1.189, 8.236, 9.192], [7.293, 8.882, 12.697], [10.136, 5.966, 10.735], [4.788, 7.9, 12.183], [7.139, 3.821, 8.558], [3.419, 5.697, 11.974], [9.204, 5.132, 5.596], [2.112, 4.91, 11.489], [6.347, 9.361, 5.933], [3.873, 10.435, 6.336], [2.196, 4.784, 9.86], [5.948, 9.014, 11.898], [7.524, 7.031, 5.852], [6.078, 5.662, 12.012], [1.746, 1.678, 10.522], [2.306, 0.413, 6.478], [3.889, 0.319, 9.958], [7.704, 5.474, 6.19], [7.001, 9.549, 9.034], [0.225, 5.644, 5.983], [2.143, 3.384, 6.248], [7.676, 8.526, 6.414], [5.615, 3.677, 8.029], [6.231, 4.824, 5.784], [2.024, 1.841, 5.744], [4.823, 6.556, 9.882], [4.068, 2.55, 15.017], [0.423, 7.21, 5.527], [0.58, 5.734, 7.577], [1.295, 9.807, 5.812], [1.266, 4.502, 5.419], [0.193, 8.676, 6.252], [4.774, 6.44, 11.493], [7.457, 4.896, 11.6], [7.887, 1.541, 10.003], [8.643, 6.086, 11.363], [9.834, 9.244, 14.408], [6.278, 1.566, 10.393], [4.916, 1.046, 11.004], [9.186, 7.064, 20.747], [2.193, 2.632, 16.972], [7.436, 9.816, 22.52], [5.689, 8.527, 22.14], [4.088, 0.313, 18.881], [2.19, 4.544, 20.557], [0.147, 8.477, 18.076], [3.94, 2.134, 22.579], [9.252, 5.906, 16.882], [7.161, 2.497, 15.095], [6.205, 5.365, 16.587], [9.192, 3.285, 22.145], [0.438, 0.7, 21.046], [5.694, 4.535, 20.56], [0.442, 2.134, 22.574], [5.55, 2.994, 17.001], [0.343, 0.606, 18.814], [7.373, 3.228, 18.693], [9.187, 8.528, 22.139], [9.26, 9.815, 18.45], [3.933, 9.818, 22.515], [7.437, 7.376, 22.567], [3.918, 3.042, 18.74], [0.321, 2.574, 15.017], [3.608, 9.026, 14.799], [3.916, 5.576, 18.851], [7.438, 5.944, 21.04], [7.398, 1.836, 17.17], [5.748, 0.434, 16.86], [1.795, 5.17, 16.689], [5.753, 9.619, 18.406], [0.35, 3.306, 18.584], [3.953, 1.569, 17.291], [3.935, 7.378, 22.566], [3.938, 4.573, 22.512], [2.247, 4.219, 18.477], [0.201, 1.936, 17.059], [0.434, 9.819, 22.511], [3.936, 5.947, 21.04], [7.523, 7.02, 16.746], [7.397, 5.804, 18.839], [7.442, 2.132, 22.581], [3.938, 0.7, 21.052], [0.44, 4.574, 22.508], [4.43, 7.284, 15.725], [5.692, 9.786, 20.562], [2.189, 7.066, 20.742], [5.692, 3.282, 22.147], [2.191, 1.814, 20.758], [8.983, 0.117, 14.122], [5.688, 7.06, 20.75], [2.255, 7.79, 16.417], [2.185, 9.79, 20.556], [9.19, 4.539, 20.557], [2.191, 3.286, 22.143], [5.691, 1.811, 20.765], [5.597, 3.829, 15.181], [10.127, 8.695, 12.908], [9.189, 1.814, 20.761], [7.44, 0.697, 21.053], [0.519, 5.794, 18.912], [6.307, 7.649, 15.225], [7.601, 8.558, 18.0], [2.187, 8.53, 22.136], [4.983, 8.005, 17.502], [5.639, 4.49, 18.484], [0.437, 5.949, 21.035], [7.442, 4.572, 22.515], [9.182, 9.789, 20.56], [9.066, 4.43, 18.439], [0.579, 6.775, 17.198], [0.438, 7.378, 22.562], [8.923, 2.284, 13.747], [8.793, 10.114, 12.157], [7.412, 0.475, 18.901], [9.079, 0.574, 16.869], [3.916, 0.261, 13.813], [7.29, 9.15, 14.571], [8.637, 7.6, 12.638], [1.923, 9.863, 18.65], [0.858, 9.55, 14.991], [9.044, 3.099, 16.895], [2.211, 3.74, 15.009], [4.13, 5.364, 14.955], [9.0, 8.22, 15.39], [1.289, 9.681, 12.713]]}, "structure_after_r2SCAN": {"cell_angstrom": [10.5, 10.5, 28.0], "elements": "O O Si O Si O O O O O Si Si O O O O O O O Si O O Si O O O O O Si O O O O Si O Si O Si O O Si O O O Si O O O Si O Si Si Si Si Si O O O O O O O O O Si Si Si Si O Si O Si O O O Hf O O O O O O O Hf Hf O O O O O Hf Hf O O O O O O Hf Hf O O Hf O Hf O O Hf Hf O Hf Hf O O Hf O Hf O O Hf O O O O O O Hf O Hf O O Hf O O O Hf O Hf Hf O O Hf Hf O Y Li O O Li Li Li Li O O Y O O Li", "tags": "11101100100001111100010011001010101110101001101101000000001100000111111121221212111222211121221111211111122112211222122221212222112211121122211211111111111111", "positions_angstrom": [[1.979, 3.591, 12.337], [10.191, 4.688, 9.673], [2.294, 0.469, 9.622], [2.556, 7.418, 8.888], [2.504, 2.092, 11.878], [2.208, 0.441, 16.564], [2.048, 0.667, 8.061], [3.734, 3.728, 6.128], [1.555, 9.572, 10.059], [0.396, 8.59, 7.844], [4.088, 7.032, 8.538], [5.14, 9.681, 7.009], [4.251, 5.845, 7.45], [4.101, 2.376, 11.564], [5.219, 10.528, 12.173], [8.096, 4.186, 12.679], [0.152, 7.338, 10.03], [0.671, 5.676, 11.889], [7.866, 5.01, 7.739], [4.957, 4.532, 6.812], [5.914, 10.472, 8.21], [8.209, 10.488, 9.537], [1.022, 4.642, 8.701], [4.654, 8.32, 7.748], [8.66, 1.725, 11.356], [6.215, 8.917, 10.272], [7.579, 8.41, 8.039], [7.849, 2.363, 8.478], [2.108, 9.677, 15.573], [9.134, 9.117, 5.967], [2.362, 0.871, 12.838], [1.551, 3.405, 7.79], [7.151, 4.282, 10.114], [1.189, 8.236, 9.192], [7.263, 8.896, 12.639], [10.097, 5.981, 10.682], [4.739, 7.954, 12.131], [7.139, 3.821, 8.558], [3.372, 5.774, 11.924], [9.204, 5.132, 5.596], [2.077, 4.974, 11.456], [6.347, 9.361, 5.933], [3.873, 10.435, 6.336], [2.188, 4.828, 9.836], [5.914, 9.055, 11.863], [7.524, 7.031, 5.852], [6.045, 5.677, 12.033], [1.744, 1.748, 10.45], [2.306, 0.413, 6.478], [3.875, 0.339, 9.949], [7.704, 5.474, 6.19], [7.001, 9.549, 9.034], [0.225, 5.644, 5.983], [2.143, 3.384, 6.248], [7.676, 8.526, 6.414], [5.615, 3.677, 8.029], [6.231, 4.824, 5.784], [2.024, 1.841, 5.744], [4.842, 6.554, 9.868], [3.574, 2.949, 14.905], [0.423, 7.21, 5.527], [0.58, 5.734, 7.577], [1.295, 9.807, 5.812], [1.266, 4.502, 5.419], [0.193, 8.676, 6.252], [4.753, 6.476, 11.482], [7.456, 5.01, 11.521], [7.866, 1.542, 9.982], [8.579, 6.232, 11.189], [9.898, 9.467, 14.152], [6.258, 1.589, 10.327], [4.899, 1.103, 10.96], [8.675, 7.608, 20.58], [1.698, 3.134, 16.825], [6.926, 10.361, 22.353], [5.178, 9.072, 21.973], [3.647, 0.834, 18.73], [1.68, 5.088, 20.39], [-0.252, 8.998, 17.961], [3.429, 2.678, 22.412], [8.595, 6.417, 16.825], [6.679, 2.933, 14.908], [5.43, 5.81, 16.538], [8.682, 3.83, 21.978], [-0.073, 1.244, 20.879], [5.183, 5.08, 20.393], [-0.069, 2.678, 22.407], [5.078, 3.386, 16.882], [-0.116, 1.123, 18.644], [6.898, 3.758, 18.515], [8.676, 9.073, 21.972], [8.831, 10.316, 18.293], [3.423, 10.363, 22.348], [6.927, 7.921, 22.4], [3.37, 3.572, 18.569], [-0.085, 2.861, 14.872], [3.496, 9.316, 14.764], [3.372, 6.102, 18.668], [6.927, 6.489, 20.873], [6.934, 2.331, 17.034], [5.287, 0.885, 16.69], [1.146, 5.652, 16.432], [5.316, 10.146, 18.256], [-0.142, 3.787, 18.476], [3.455, 2.032, 17.134], [3.424, 7.923, 22.399], [3.427, 5.118, 22.345], [1.678, 4.817, 18.284], [-0.268, 2.426, 16.958], [-0.077, 10.364, 22.344], [3.426, 6.492, 20.873], [6.81, 7.356, 16.988], [6.803, 6.307, 18.736], [6.931, 2.676, 22.414], [3.428, 1.244, 20.885], [-0.071, 5.119, 22.341], [4.102, 7.536, 15.688], [5.181, 10.331, 20.395], [1.678, 7.611, 20.575], [5.182, 3.827, 21.98], [1.68, 2.359, 20.591], [8.788, 0.161, 14.044], [5.177, 7.605, 20.583], [1.911, 8.221, 16.314], [1.675, 10.334, 20.39], [8.68, 5.084, 20.39], [1.68, 3.83, 21.976], [5.18, 2.356, 20.598], [5.07, 4.196, 15.067], [10.102, 8.949, 12.625], [8.678, 2.359, 20.594], [6.929, 1.242, 20.886], [-0.047, 6.301, 18.686], [6.018, 7.946, 15.191], [7.215, 9.119, 17.825], [1.676, 9.075, 21.969], [4.752, 8.359, 17.45], [5.021, 4.86, 18.382], [-0.074, 6.494, 20.868], [6.932, 5.117, 22.348], [8.671, 10.334, 20.393], [8.635, 4.938, 18.289], [0.001, 7.372, 16.848], [-0.072, 7.923, 22.395], [8.583, 2.397, 13.752], [8.732, 10.268, 12.032], [6.931, 1.007, 18.736], [8.616, 1.058, 16.687], [3.938, 0.362, 13.734], [7.217, 9.313, 14.458], [8.686, 7.744, 12.453], [1.366, 10.221, 18.49], [0.878, 9.992, 14.565], [8.592, 3.591, 16.729], [1.702, 4.164, 14.854], [3.64, 5.727, 14.742], [9.5, 8.3, 15.219], [1.329, 9.818, 12.53]]}, "run_times": ["melt and quench of 2 cells with the learned potential PET-MAD, 64 runs (158 atoms): 1,985 to 5,179 s each on 4 vCPUs (AMD EPYC, Intel Xeon).", "r²SCAN relaxation, 127 runs (158 atoms): 90 to 595 s each on 16 vCPUs (AMD EPYC, Intel Xeon).", "HSE06 single point, 4 runs (158 atoms): 403 to 1,016 s each on 16 vCPUs (AMD EPYC, Intel Xeon)."]}